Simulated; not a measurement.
{"formula": "Ce2PuN2Se2", "space_group": "C2/m", "property": "relaxed structure and formation energy", "method": {"name": "r²SCAN", "program": "dft", "known_error": "On compounds of Pa to Cm in our tests, with or without rVV10, it missed over 50 measured formation enthalpies by 0.07 to 0.08 eV per atom and 147 volumes by 2.2% on average."}, "notes": ["A learned potential took the relaxation's first steps, and DFT finished it. No distortion of lower symmetry was looked for, except any that an order of spins or orbitals brings, so the crystal may be unstable against one.", "The hull is built from a list of measured and predicted phases of these elements, in the same method. Most of those were relaxed by a learned potential and then loosely by DFT, which in a few left the potential's cell as it was.", "In our tests the cohesive energies of Th to Cm missed by up to 1 eV per atom.", "The density takes Pu's mass number as 244.", "The states at the Fermi level are averaged over about 0.1 eV.", "Our list of phases has no other structure of this formula, so none was compared.", "r²SCAN leaves the 4f electron of trivalent Ce at the Fermi level, which can make an insulator a metal. A partly filled 4f shell has several states in r²SCAN, and a calculation can end in one that is up to 0.1 eV per atom above the lowest.", "A partly filled 5f shell has several states in r²SCAN, and a calculation can end in one that is up to 0.1 eV per atom above the lowest, with another gap and another ranking of the magnetic orders. In our tests, r²SCAN's volumes for metals with moments on plutonium ran from 6% too small to 10% too large.", "The moments on plutonium are the spins alone, without the orbital moment, which opposes the spin and is usually as large or larger. The real moments on plutonium, and their order, may be quite different, and in many such metals they vanish.", "Plutonium has no stable isotope, so this crystal is radioactive.", "DFT can miss strong correlation in the 5f bands of plutonium, so the real states at the Fermi level may be quite different.", "r²SCAN can give a metal moments that are too large, or that the real one lacks, and can choose the wrong order.", "The moment on Ce is the spin alone, without the orbital moment, which opposes the spin and is usually larger."], "values": {"formation_energy_eV_per_atom": -1.948, "energy_above_hull_meV_per_atom": 0, "cohesive_energy_eV_per_atom": 5.64, "band_gap_eV": 0.0, "states_at_fermi_level_per_eV_per_atom": 0.4, "unenhanced_sommerfeld_coefficient_mJ_per_K2_per_mol_of_atoms": 0.95, "density_g_per_cm3": 7.76, "volume_Å3_per_atom": 21.71, "magnetic_order": "ferromagnetic", "kind_of_order_is_decided_in_this_method": true, "net_moment_μB_per_formula_unit": 6.0, "formation_energy_with_spin_orbit_eV_per_atom": -1.962, "band_gap_with_spin_orbit_eV": 0.0, "states_at_fermi_level_with_spin_orbit_per_eV_per_atom": 0.5, "dimensions_of_bonding": 3, "is_polar": false, "nearest_neighbours_Å": {"Pu–N": 2.16, "Ce–N": 2.37, "Pu–Se": 2.91}, "neighbours": {"Ce": "3 N at 2.37 Å and 5 Se (2 at 3.23, 1 at 3.33 and 2 at 3.58 Å)", "Pu": "2 N at 2.16 Å (180° apart) and 4 Se at 2.91 Å [PuN₂Se₄ octahedron, angles 86 to 94°]", "N": "1 Pu at 2.16 Å and 3 Ce at 2.37 Å", "Se": "2 Pu at 2.91 Å (86° apart) and 5 Ce (2 at 3.23, 1 at 3.33 and 2 at 3.58 Å)"}, "shortest_distances_of_other_pairs_Å": {"Ce–Pu": 3.69, "Ce–Ce": 3.69, "Pu–Pu": 3.96}, "lowest_mixture_of_other_formulas": [{"formula": "Ce3N2Se2", "space_group": "C2/m", "share_of_atoms": 0.5, "formation_energy_eV_per_atom": -2.025, "structure_is_by_analogy": true}, {"formula": "Pu4N2Se3", "space_group": "C2/c", "share_of_atoms": 0.321, "formation_energy_eV_per_atom": -1.846, "structure_is_by_analogy": true}, {"formula": "Ce2N2Se", "space_group": "P-3m1", "share_of_atoms": 0.179, "formation_energy_eV_per_atom": -1.901, "structure_is_from": "the Materials Project"}], "energy_above_that_mixture_meV_per_atom": -2}, "structure": {"cell": {"a": 12.414, "b": 3.959, "c": 7.283, "beta": 121.87}, "sites": [["Ce", "4i", 0.1931, 0, 0.7512], ["Pu", "2a", 0, 0, 0], ["N", "4i", 0.1935, 0, 0.077], ["Se", "4i", 0.4295, 0, 0.6614]], "relaxed_in": "r²SCAN", "before_relaxation": {"source": "a calculated one from the Alexandria database", "space_group": "C2/m", "cell": {"a": 12.435, "b": 3.942, "c": 7.155, "beta": 122.11}, "sites": [["Ce", "4i", 0.1957, 0, 0.7514], ["Pu", "2a", 0, 0, 0], ["N", "4i", 0.1973, 0, 0.0773], ["Se", "4i", 0.4279, 0, 0.6585]]}}, "notes_on_the_results": {"notes": ["The values with spin–orbit coupling rest on a further run, with no atom moved and the spins started along c. All the others leave it out. With Pa to Cm we haven't tested the coupling's effect on the formation energy against measurement, and it can differ much between functionals and between programs. The coupling's change in the states at the Fermi level is only rough, above all near a band's edge, since its tetrahedra aren't corrected for the bands' curvature. The states vary steeply with energy near the Fermi level, so their average can be far from the density at that level itself.", "Spin–orbit coupling's changes are from two runs, with it and without it. The run without it is a repeat from larger moments, since a first one ended in another state. The run without it has the ground state's energy to within 3 meV per atom, and no repeat with it ended clearly lower, though a few starts can't rule out a lower state.", "Through its 3 N and 5 Se, Ce shares faces with 3 Ce and 1 Pu, edges with 6 Ce and 3 Pu, and corners with 4 Ce and 4 Pu. Through its 2 N and 4 Se, Pu shares faces with 2 Ce, edges with 6 Ce and 2 Pu, and corners with 8 Ce.", "The formation energy is relative to fcc Ce, distorted δ-Pu (not its usual form, antiferromagnetic in r²SCAN, unlike the real metal), N₂ molecules and trigonal Se.", "The relaxed crystal is itself among the listed phases, one from Alexandria."]}, "run_times": {"relaxation_and_ground_state": ["The learned potential PET-OMat, first guess at the structure, which DFT may not use (7 atoms): 7 s on 4 vCPUs (Intel Xeon).", "r²SCAN single point (7 atoms, 72 k-points, spin-polarised): 2.0 min on 4 vCPUs (Intel Xeon).", "r²SCAN single point, 20 runs (spin-polarised): from 51 s (14 atoms, 180 k-points, light settings) to 65 min (14 atoms, 384 k-points) on 16 vCPUs, summing to 3.1 h.", "r²SCAN single point, 3 runs (28 atoms, spin-polarised): from 40 min to 62 min (both of those: 160 k-points) on 32 vCPUs (Intel Xeon), summing to 2.6 h.", "r²SCAN relaxation, 2 runs (7 atoms, spin-polarised): 3.8 min (640 k-points, 2 steps) and 7.6 min (288 k-points, 11 steps) on 16 vCPUs (Intel Xeon).", "r²SCAN relaxation, 3 runs (spin-polarised): from 17 min (14 atoms, 150 k-points, 7 steps) to 93 min (28 atoms, 80 k-points, 7 steps) on 32 vCPUs (Intel Xeon), summing to 3.2 h.", "r²SCAN relaxation, with its SCF unconverged, 3 runs (spin-polarised): from 2.2 min (14 atoms, 150 k-points) to 25 min (28 atoms, 192 k-points) on 16 vCPUs (Intel Xeon), summing to 37 min.", "r²SCAN single point, with its SCF unconverged (28 atoms, 192 k-points, spin-polarised): 9.3 min on 16 vCPUs (AMD EPYC).", "r²SCAN single point with band energies, 2 runs (7 atoms, 768 k-points, spin-polarised): 7.8 min (bands at 432 k-points) and 8.7 min (bands at 27 k-points) on 16 vCPUs (Intel Xeon).", "r²SCAN single point with density of states (7 atoms, 135 k-points, 1,080-point k-mesh for the density of states, spin-polarised): 2.9 min on 16 vCPUs (Intel Xeon).", "r²SCAN single point with density of states (7 atoms, 135 k-points, 1,080-point k-mesh for the density of states, spin-polarised): 5.2 min on 4 vCPUs (Intel Xeon).", "r²SCAN+SOC single point with density of states, 2 runs (7 atoms, 135 k-points, 1,080-point k-mesh for the density of states): 1.8 to 13 min each on 16 vCPUs.", "r²SCAN+SOC single point with density of states (7 atoms, 135 k-points, 1,080-point k-mesh for the density of states): 12 min on 4 vCPUs (Intel Xeon).", "Together these used 261 vCPU-hours."]}}